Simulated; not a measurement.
{"formula": "MgMnPt4Al2", "space_group": "R-3m", "property": "magnetocrystalline anisotropy and orbital moments", "method": {"name": "r²SCAN with spin–orbit coupling, in the projected form, by second variation, summed by tetrahedra", "program": "dft", "known_error": "On 20 ferromagnetic metals in our tests, given their measured structures and orders, it had the measured easy direction for 16 and the anisotropy constant within a factor of two for 10, but another order can reverse its sign. r²SCAN has no unique form for spins that can tilt. On 60 random magnets with small cells, in the DFT code but with smearing, older PAW data and coarser k-meshes, the spin–orbit part in its multicollinear form, which we trust less, differed from the projected form's by a median of 21%, and had the other sign for 6. In the projected form, second variation came within 10% of self-consistent runs for 56 of the 58 of those that had both."}, "notes": ["The anisotropy field is 2K/M, the magnetic hardness is √(K/μ₀M²), and the bound on the energy product is for a coercivity as large as that field.", "With so heavy an element, second variation can be a third off a self-consistent result.", "The anisotropy is for 0 K, and includes the dipolar energy. We haven't tested the orbital moments against measurements.", "An element's sites are numbered as they come in the structure.", "The remaining notes are on the crystal's structure and ground state.", "r²SCAN can give a metal moments that are too large, or that the real one lacks, and can choose the wrong order."], "structure": {"cell": {"a": 4.367, "c": 21.423}, "sites": [["Mg", "3a", 0, 0, 0], ["Mn", "3b", 0, 0, 0.5], ["Pt", "6c", 0, 0, 0.1258], ["Pt", "6c", 0, 0, 0.376], ["Al", "6c", 0, 0, 0.25]], "relaxed_in": "r²SCAN", "starting_structure": "a calculated one from the Alexandria database"}, "values": {"anisotropy_constant_MJ_per_m3": 3.54, "anisotropy_energy_meV_per_magnetic_atom": 2.6, "easy_axis": "c", "direction_is_clear_of_the_k_point_error": true, "anisotropy_field_T": 20, "magnetic_hardness_parameter": 4.75, "bound_on_the_energy_product_kJ_per_m3": 39, "spin_magnetisation_T": 0.44, "orbital_moments_μB": {"spins along c": {"Mn": 0.017, "Pt1": 0.025, "Pt2": 0.011}, "spins along a": {"Mn": 0.019, "Pt1": 0.028, "Pt2": 0.009}}}, "ground_state": {"method": "r²SCAN", "program": "dft", "energy_above_hull_meV_per_atom": 66, "magnetic_order": "ferromagnetic"}, "notes_on_the_results": {"notes": ["Spin–orbit coupling is added to the collinear state by second variation. In r²SCAN the spin moments within atomic spheres are Mn 4.02, Pt1 0.14, Pt2 0.06 μB.", "The easy axis is c. Spins at right angles to it, along a, cost 2.60 meV per magnetic atom more, so K = 3.54 MJ/m³, to within about 0.10 from the k-points and how they are summed.", "In meV per magnetic atom, the energy along a less that along c is made of +2.52 from spin–orbit coupling in second variation with smearing, +0.13 from removing the smearing and −0.05 from the dipolar fields between the atoms (without a sample's shape). Half the change in each element's spin–orbit energy is Mg +0.00, Mn −0.10, Pt +2.59, Al +0.00. That splits what two elements cause together equally between them, and would add up to the first part if second order were exact.", "Orbital moments are means over a site's atoms, projected on orthogonalised (Löwdin) atomic orbitals, in second variation, and positive where parallel to the atom's spin.", "The dipolar part is summed over the spin density of the run without spin–orbit coupling. It leaves out each atom's field on itself, taking an atom to be all the points that lie nearest to it.", "In its projected form, r²SCAN sees the spin density only along the direction that is being tested, so a tilt of the spins away from that direction has no exchange field.", "The finest k-mesh has 10,584 points. The directions' energies are summed on it by tetrahedra, which have no smearing but converge more slowly with the k-mesh. The density, the spin and orbital moments and the elements' shares have a Gaussian smearing of 0.1 eV. The PAW data and the cutoff, of 627 eV, are the defaults of the DFT code."]}, "run_times": {"this_property": ["r²SCAN single point (8 atoms, 392 k-points, spin-polarised): 23 s on 4 vCPUs (Intel Xeon).", "NumPy and SciPy, dipolar sum over the spin density: 3 s on 4 vCPUs (Intel Xeon).", "r²SCAN single point with force-theorem magnetic anisotropy, continued from the converged state, 3 runs (8 atoms, 392 k-points, spin-polarised): from 63 s to 6.3 min (10,584-point k-mesh for the non-self-consistent bands) on 4 vCPUs (Intel Xeon), summing to 10 min.", "Together these used 42 vCPU-minutes."]}}